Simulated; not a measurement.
{"material": "amorphous Al₅₂Zr₂₁P₁₅Sr₁₂ oxide", "family": "silicate glasses and oxynitrides", "design": {"base": "Al", "second": "Sr", "second_percent": 12, "third": "P", "third_percent": 15, "fourth": "Zr", "fourth_percent": 21, "nitrogen": 0}, "nominal_atomic_percent": {"Al": 19.29, "O": 62.89, "P": 5.57, "Sr": 4.45, "Zr": 7.79}, "method": "One cell of this glass, which learned potentials quenched from the melt and DFT then relaxed. One cell's values scatter about the glass's. Springs kept the hot anions from pairing. So fast a quench leaves more disorder than a real glass has, and the composition may really crystallise or unmix. VASP then calculated the cells in r²SCAN+rVV10 at one k-point, without spin. A cell counts as relaxed if no force is over 0.15 eV/Å. A learned potential proposes how the ions follow a strain or a field, and directions in which it slides are pinned. That can leave one cell's modulus a fifth too high. The moduli are Voigt's averages, an upper bound. Neighbours are counted within 1.32 times the cation's usual distance to its three nearest anions, and their means are over the cations. The mean bond length averages each kind of bond's median. The formation energy is from the elements' crystals and molecules, whose runs had their own cutoff and k-meshes, with no correction. The electrons' responses are plain r²SCAN's. The spectrum is of independent electrons on a finer mesh, with the empty bands raised by HSE06's shift. Tauc's line is fitted where α is 30,000 to 200,000 per cm, and no gap is given where it ends well below the cells' lowest transitions. The index is at 633 nm, from ε∞ in a finite field, with that spectrum's dispersion.", "check_against_measurements": {"summary": "Against measurements on dense films and bulk glasses of oxides and oxynitrides, this method's mean error, and its root-mean-square error in a change, were: density 1% low and 5% (45 cases); Young's modulus 18% low and 21% (29 cases); index 1% high and 3% (34 cases); dielectric constant κ 3% low and 37% (76 cases); Tauc gap 13% low and 23% (31 cases, and 1 with no value). Over amorphous materials of all sorts, they were 1% high and 2% for 50 bond lengths, and 1% high and 13% for 53 coordination numbers. No formation energy or thermal conductivity was compared.", "properties": {"density": {"bar": "met", "least_change_taken_as_resolved": "12%"}, "Young's modulus": {"bar": "missed, with an error in a change of 21% (23% among films), against a bar of 11% and 64% for predicting no change", "least_change_taken_as_resolved": "26%"}, "refractive index": {"bar": "missed, with an error in a change of 4.1% among films, against a bar of 3.5% and 19% for predicting no change", "least_change_taken_as_resolved": "7%"}, "dielectric constant κ": {"bar": "missed, with an error in a change of 37% (45% among films), against a bar of 15% and 90% for predicting no change", "least_change_taken_as_resolved": "45%"}, "Tauc gap": {"bar": "missed, with an error in a change of 23%, against a bar of 9% and 39% for predicting no change", "least_change_taken_as_resolved": "26%"}, "mean bond length": {"bar": "missed, with an error in a change of 2.7% among films, against a bar of 2% and 22% for predicting no change", "least_change_taken_as_resolved": "4%"}, "mean coordination number": {"bar": "missed, with an error in a change of 13% (15% among films), against a bar of 10% and 69% for predicting no change", "least_change_taken_as_resolved": "17%"}}}, "atoms_in_the_cell": {"Al": 19, "O": 62, "P": 5, "Sr": 5, "Zr": 8}, "density_g_per_cm3": 3.815, "youngs_modulus_gpa": 97.38, "mean_coordination": 5.216, "mean_bond_length_angstrom": 2.034, "formation_energy_ev_per_atom": -3.216, "static_dielectric_constant": 11.461, "refractive_index": 1.776, "tauc_gap_ev": 5.539, "bulk_modulus_gpa": 61.731, "shear_modulus_gpa": 39.359, "electronic_dielectric_constant": 3.089, "hse06_gap_between_levels_at_gamma_ev": 5.518, "failures": [], "structure_from_the_learned_potential": {"cubic_cell_side_angstrom": 10.727, "positions_angstrom": {"Al": [[3.856, 10.37, 4.9], [6.607, 5.266, 9.045], [8.989, 6.012, 9.275], [9.036, 3.328, 7.713], [1.869, 1.996, 4.503], [6.683, 7.83, 1.206], [2.592, 7.59, 4.48], [7.344, 3.571, 4.996], [0.469, 4.885, 6.695], [3.999, 10.723, 7.982], [7.995, 4.907, 1.239], [6.77, 2.577, 2.757], [3.084, 4.525, 4.953], [0.29, 5.29, 0.95], [1.884, 8.691, 6.777], [9.599, 10.062, 6.6], [3.774, 3.665, 2.213], [9.473, 1.697, 5.017], [9.949, 7.424, 6.816]], "O": [[0.879, 6.128, 7.96], [8.488, 2.851, 6.14], [5.378, 10.007, 8.786], [9.085, 8.32, 2.991], [0.158, 8.898, 7.371], [8.181, 4.747, 8.241], [5.461, 3.78, 2.687], [6.191, 7.621, 4.195], [5.013, 7.376, 1.431], [2.911, 3.243, 3.689], [3.0, 4.908, 8.184], [6.175, 1.077, 2.031], [2.367, 6.506, 9.998], [2.91, 7.447, 7.744], [9.613, 4.796, 1.869], [4.406, 4.209, 6.053], [10.531, 9.719, 1.324], [0.18, 2.071, 4.073], [8.359, 0.403, 10.582], [1.489, 1.268, 1.206], [7.346, 8.408, 10.458], [1.426, 4.774, 5.297], [6.627, 9.379, 2.179], [3.433, 2.739, 0.729], [7.648, 5.646, 10.408], [7.24, 6.306, 2.058], [8.682, 2.066, 8.866], [3.67, 6.173, 4.451], [8.367, 0.275, 5.462], [6.602, 9.302, 6.363], [8.503, 10.356, 8.154], [3.548, 1.577, 8.595], [2.261, 2.237, 6.244], [10.37, 6.018, 10.258], [8.924, 7.483, 8.329], [6.157, 6.829, 8.386], [0.436, 9.708, 3.599], [1.165, 7.583, 5.467], [2.664, 0.475, 3.948], [1.523, 2.476, 9.699], [9.07, 8.527, 5.706], [6.709, 5.124, 4.67], [2.759, 8.355, 2.94], [7.48, 3.218, 1.196], [3.697, 5.365, 1.972], [2.321, 10.224, 7.677], [10.577, 0.424, 9.271], [4.492, 0.403, 6.317], [6.1, 2.122, 7.65], [5.443, 10.374, 3.996], [1.156, 3.713, 1.04], [8.923, 0.035, 3.013], [1.149, 6.463, 1.888], [5.429, 4.055, 9.241], [3.353, 8.819, 5.548], [9.785, 5.791, 6.193], [4.221, 10.349, 1.744], [10.545, 0.839, 6.477], [2.24, 8.976, 0.478], [6.215, 2.189, 4.719], [0.05, 3.421, 7.582], [8.327, 2.782, 3.679]], "P": [[5.548, 10.456, 2.42], [2.333, 6.222, 8.504], [9.068, 0.628, 9.285], [9.89, 9.62, 2.729], [1.925, 2.522, 0.416]], "Sr": [[6.176, 1.783, 10.238], [10.266, 6.238, 3.85], [0.173, 8.574, 9.941], [5.163, 6.886, 6.267], [9.774, 2.13, 1.795]], "Zr": [[1.315, 1.488, 7.806], [5.513, 5.906, 3.125], [6.479, 0.883, 6.203], [2.969, 7.166, 1.205], [4.332, 3.252, 7.758], [1.957, 10.078, 2.096], [7.474, 9.038, 4.482], [6.932, 8.695, 8.591]]}}, "structure_relaxed_by_dft": {"cubic_cell_side_angstrom": 10.716, "positions_angstrom": {"Al": [[3.848, 10.35, 4.898], [6.582, 5.266, 9.04], [8.971, 6.021, 9.258], [9.029, 3.336, 7.708], [1.871, 1.994, 4.5], [6.695, 7.818, 1.204], [2.563, 7.572, 4.473], [7.335, 3.567, 4.999], [0.473, 4.881, 6.698], [3.992, 10.708, 7.995], [7.982, 4.891, 1.229], [6.755, 2.565, 2.759], [3.091, 4.523, 4.95], [0.296, 5.283, 0.945], [1.882, 8.686, 6.779], [9.591, 10.058, 6.598], [3.776, 3.663, 2.21], [9.47, 1.701, 5.024], [9.973, 7.419, 6.784]], "O": [[0.867, 6.144, 7.951], [8.498, 2.861, 6.13], [5.392, 10.021, 8.79], [9.085, 8.277, 2.961], [0.159, 8.907, 7.363], [8.159, 4.743, 8.241], [5.461, 3.781, 2.693], [6.21, 7.626, 4.179], [5.019, 7.374, 1.429], [2.911, 3.241, 3.686], [2.967, 4.897, 8.141], [6.155, 1.071, 2.033], [2.374, 6.478, 9.985], [2.911, 7.441, 7.742], [9.604, 4.767, 1.848], [4.423, 4.21, 6.039], [10.503, 9.73, 1.318], [0.181, 2.056, 4.061], [8.361, 0.419, 10.581], [1.49, 1.268, 1.198], [7.37, 8.397, 10.448], [1.434, 4.763, 5.302], [6.612, 9.372, 2.162], [3.432, 2.737, 0.73], [7.63, 5.648, 10.397], [7.241, 6.287, 2.058], [8.674, 2.067, 8.852], [3.662, 6.172, 4.451], [8.355, 0.285, 5.469], [6.602, 9.293, 6.367], [8.502, 10.354, 8.154], [3.533, 1.574, 8.591], [2.274, 2.237, 6.24], [10.351, 6.015, 10.248], [8.922, 7.481, 8.296], [6.147, 6.831, 8.379], [0.435, 9.682, 3.588], [1.14, 7.566, 5.479], [2.66, 0.472, 3.95], [1.523, 2.485, 9.692], [9.072, 8.529, 5.691], [6.706, 5.125, 4.674], [2.756, 8.344, 2.937], [7.466, 3.203, 1.187], [3.697, 5.362, 1.972], [2.317, 10.211, 7.678], [10.571, 0.434, 9.263], [4.478, 0.388, 6.323], [6.09, 2.123, 7.643], [5.431, 10.354, 3.993], [1.158, 3.71, 1.042], [8.886, 10.7, 3.042], [1.155, 6.45, 1.896], [5.394, 4.063, 9.234], [3.329, 8.804, 5.538], [9.771, 5.774, 6.189], [4.206, 10.332, 1.752], [10.539, 0.844, 6.462], [2.231, 8.968, 0.473], [6.21, 2.178, 4.716], [0.057, 3.419, 7.588], [8.316, 2.776, 3.673]], "P": [[5.536, 10.44, 2.418], [2.326, 6.216, 8.491], [9.063, 0.639, 9.28], [9.878, 9.586, 2.72], [1.925, 2.525, 0.418]], "Sr": [[6.164, 1.793, 10.221], [10.217, 6.181, 3.837], [0.171, 8.575, 9.921], [5.177, 6.897, 6.246], [9.755, 2.106, 1.791]], "Zr": [[1.322, 1.491, 7.81], [5.511, 5.907, 3.121], [6.461, 0.868, 6.204], [2.971, 7.16, 1.196], [4.316, 3.252, 7.74], [1.958, 10.073, 2.093], [7.494, 9.052, 4.459], [6.938, 8.696, 8.578]]}}, "run_times": ["melt and quench on the learned potential PET-MAD-S 1.6 (with VASP's single points, to correct its pressure), 6 runs (99 to 103 atoms): 5,131 to 6,832 s each on 4 vCPUs (AMD EPYC, Intel Xeon).", "r²SCAN+rVV10 relaxation in VASP, 6 runs (99 to 103 atoms): 432 to 1,910 s each on 16 vCPUs (AMD EPYC).", "r²SCAN response to a field in VASP, 4 runs (99 to 103 atoms): 690 to 1,632 s each on 16 vCPUs (AMD EPYC, Intel Xeon).", "r²SCAN+rVV10 force constants in VASP, 4 runs (99 to 103 atoms): 387 to 603 s each on 16 vCPUs (AMD EPYC, Intel Xeon).", "r²SCAN+rVV10 elastic constants in VASP, 6 runs (99 to 103 atoms): 519 to 915 s each on 16 vCPUs (AMD EPYC, Intel Xeon).", "HSE06 levels in VASP, 4 runs (99 to 103 atoms): 173 to 269 s each on 16 vCPUs (AMD EPYC).", "r²SCAN optical spectrum in VASP, 4 runs (99 to 103 atoms): 541 to 881 s each on 16 vCPUs (AMD EPYC)."]}